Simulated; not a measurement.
{"formula": "BiPd2O4", "space_group": "I4_1/a", "property": "electric field gradients and quadrupole couplings", "method": {"name": "r²SCAN", "program": "dft", "known_error": "In our tests on 74 crystals, 83 quadrupole couplings of various elements lay typically 10% from the measured ones, and within 25% four times in five, though small ones can be far off."}, "notes": ["The gradients are for atoms at rest. Vzz is the tensor's principal value of largest size. A coupling is the size of eQVzz/h, for the isotope's tabulated quadrupole moment Q (Stone, IAEA, INDC(NDS)-0833, 2021, and for Bi arXiv:2503.19488). The gradients are calculated with harder PAW data than usual, which can change the gradients at elements other than Bi by about a tenth.", "Spin–orbit coupling is left out, which can move the gradients at and beside Bi. In our tests it moved some heavy elements' by next to nothing, and Bi's in Bi₂Se₃ by over half."], "caution": "Some of these results are doubtful; see the notes after them.", "structure": {"origin_choice": 2, "cell": {"a": 5.879, "c": 10.078}, "sites": [["Bi", "4a", 0, 0.25, 0.125], ["Pd", "8d", 0, 0, 0.5], ["O", "16f", 0.156, 0.0508, 0.3244]], "relaxed_in": "r²SCAN", "starting_structure": "a calculated one from the Open Quantum Materials Database"}, "values": {"sites": {"Bi": {"Vzz_1e21_V_per_m2": 16.1, "asymmetry": 0.0, "Vzz_axis": "along c", "isotope": "209Bi", "quadrupole_coupling_size_MHz": 164, "highest_NQR_line_MHz": 27.4}, "Pd": {"Vzz_1e21_V_per_m2": null}, "O": {"Vzz_1e21_V_per_m2": -4.57, "asymmetry": 0.83, "isotope": "17O", "quadrupole_coupling_size_MHz": 2.83, "highest_NQR_line_MHz": 0.769}}}, "ground_state": {"method": "r²SCAN", "program": "dft", "energy_above_hull_meV_per_atom": 0, "magnetic_order": "none"}, "notes_on_the_results": {"notes": ["In 10²¹ V/m², Vzz comes out as +6.44 (asymmetry 0.86) at Pd. That isn't given as a value, since it's what is left of large parts that cancel, on which our codes have disagreed.", "By Löwdin's projections, Bi's p orbital along the axis of Vzz holds 0.51 electrons, and the two across it 0.54 each on average. These counts move charge from anions to cations, so they compare only between sites with like neighbours, and to about 0.03 electron. In our tests an imbalance of under 0.2 electron followed the gradient poorly.", "At O, a coarser mesh of k-points may change the gradient by up to a quarter, or by 0.04 × 10²¹ V/m² where it is small.", "Where the asymmetry is near 1, Vzz's sign and axis say little."]}, "run_times": {"this_property": ["r²SCAN single point with electric field gradients, 2 runs (14 atoms, 800 eV cutoff): 18 s (576 k-points) and 28 s (1,152 k-points) on 16 vCPUs (AMD EPYC).", "r²SCAN single point (14 atoms, 576 k-points): 12 s on 16 vCPUs (AMD EPYC).", "Together these used 15 vCPU-minutes."]}}